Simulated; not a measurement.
{"formula": "Li2AmSiO4", "space_group": "I-42m", "property": "effective masses", "method": {"name": "r²SCAN without spin–orbit coupling or phonons, as the bare bands' conductivity masses, averaged over each edge's carriers at 300 K", "program": "The DFT code and BoltzTraP2 26.3.1"}, "notes": ["A carrier's mass is the harmonic mean over directions.", "The distance to the next band is the least at one k-point, among the states within 0.1 eV of the edge.", "A density-of-states mass is that of one band with both spins which would hold as many carriers.", "The moments are held in their order, which a real crystal may have lost at 300 K. Another order, even of nearly the same energy, can halve or double a heavy mass.", "In reality an actinide's 5f bands are much changed by spin–orbit coupling and by correlation, which are left out, so the figures for any edge that is made of them are only a rough guide.", "Coordinates of k are in the reciprocal axes of the conventional cell.", "The remaining notes are on the crystal's structure and ground state.", "Nearly all the compounds of Am from which the hull is built are copies of like elements' compounds, so a missing competing phase is likelier than usual.", "A partly filled 5f shell has several states in r²SCAN, and a calculation can end in one that is up to 0.1 eV per atom above the lowest, with another gap and another ranking of the magnetic orders. In our tests against measurement, r²SCAN bound trivalent americium too weakly, by about 0.8 eV for each Am atom, and tetravalent by 0.4. So it can make americium divalent where it really isn't.", "The ground state's moments on americium are the spins alone, without the orbital moments that spin–orbit coupling brings. In trivalent americium, the usual kind, the orbital moment cancels the spin, so americium may really have no moment.", "r²SCAN puts the filled 5f levels of americium too high and the empty ones too low, so the real gap may be much wider than r²SCAN's, as it was by 1.5 to 2 eV in our tests of three dioxides.", "With spin–orbit coupling a gap in r²SCAN is usually too narrow, so it needn't be nearer the real one than the gap without.", "r²SCAN can choose the wrong magnetic order, or give one to a crystal that really has none."], "caution": "Some of these results are doubtful; see the notes after them.", "structure": {"cell": {"a": 5.143, "c": 6.783}, "sites": [["Li", "4d", 0, 0.5, 0.25], ["Am", "2a", 0, 0, 0], ["Si", "2b", 0, 0, 0.5], ["O", "8i", 0.1829, 0.1829, 0.3577]], "relaxed_in": "r²SCAN", "starting_structure": "a guess, made by putting other elements into another crystal's structure, with its cell estimated from like compounds, by learned potentials and a fit to DFT's volumes"}, "values": {"electron_mass_mₑ": 0.51, "electron_masses_by_direction_mₑ": {"in the ab plane": 0.49, "along c": 0.56}, "electron_density_of_states_mass_mₑ": 0.32, "effective_density_of_conduction_states_at_300_K_per_cm3": 4.6e+18, "conduction_bottom_at": "Γ", "distance_to_the_next_conduction_band_of_its_spin_eV": 0.55, "distance_to_the_conduction_bottom_of_the_other_spin_eV": 0.15, "hole_mass_mₑ": 26, "hole_masses_by_direction_mₑ": {"in the ab plane": 25, "along c": 29}, "hole_density_of_states_mass_mₑ": 26, "effective_density_of_valence_states_at_300_K_per_cm3": 3.3e+21, "valence_top_at": "zone-boundary point k = (0, 0, 1)", "distance_to_the_next_valence_band_of_its_spin_eV": 0.0, "distance_to_the_valence_top_of_the_other_spin_eV": "over 3"}, "ground_state": {"method": "r²SCAN", "program": "dft", "energy_above_hull_meV_per_atom": 10, "magnetic_order": "ferromagnetic"}, "notes_on_the_results": {"notes": ["Spin–orbit coupling, which is left out, takes much of r²SCAN's gap, so the real masses may be far from these, and even several times lighter.", "Holes, whose edge lies at the zone-boundary point k = (0, 0, 1): 25.3 mₑ in the ab plane and 29.3 along c, with a harmonic mean of 26.5. Their density-of-states mass, that of one band with both spins which would hold as many carriers as all their valleys do, is 25.7 mₑ. Two bands of one spin meet at the edge, to within 5 meV. The other spin's edge lies about 4.54 eV lower.", "HSE06 puts the valence top at zone-boundary point k = (0.5, 0, 0.5), so the holes' masses may differ from these.", "The gap of these bands, 0.95 eV, is well under HSE06's, 2.14, so their edges may be other states than the real ones, or have other shapes."], "on_the_method": {"known_error": "We have no test on magnets or on bands as narrow as its holes', whose masses depend strongly on the functional, and whose real carriers often hop as small polarons."}}, "run_times": {"this_property": ["r²SCAN single point with band energies, 2 runs (8 atoms, 8×8×8 k-mesh, spin-polarised): 59 s (bands at 44 k-points) and 66 s (bands at 66 k-points) on 4 vCPUs (Intel Xeon).", "r²SCAN single point with band energies, 3 runs (8 atoms, 8×8×8 k-mesh, spin-polarised): from 19 s (bands at 156 k-points) to 38 s (bands at 320 k-points) on 16 vCPUs (Intel Xeon), summing to 95 s.", "BoltzTraP2, band interpolation and Boltzmann transport (8 atoms, 9 bands, 226 irreducible k-points): 15 s on 4 vCPUs (AMD EPYC).", "Together these used 35 vCPU-minutes."]}}